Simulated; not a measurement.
{"film": "organosilicate glass (SiCOH) with CH₂ as a quarter of its bridges", "gas": "CO₂", "method": "Plane-wave PAW DFT in VASP 6.6.1, at Γ, in fixed periodic cells with one neutral molecule or atom of the gas. The learned potential PET-MAD-S 1.6, with D3, proposed the sites and paths, and chose the optimiser's steps. Any structure here was then relaxed on r²SCAN+rVV10's own forces, with a cutoff of 400 eV and VASP's standard PAW datasets for most non-metals. Those settings also gave the vibrations, and leave multiple bonds such as N₂'s about 1% too long. Energies are single points at those structures, with more accurate datasets and a cutoff of 600 eV, in r²SCAN+rVV10, rev-vdW-DF2, PBE0-D3(BJ) and r²SCAN. The last lacks long-range dispersion, and any of them may prefer another site or path than the first's. Spin is assumed to be absent. Energies have no zero-point or thermal term, unless they say so.", "cells": "The film is modelled by 5 periodic cells, with no surface, which were chosen from 12 for a low energy and a wide gap. Each was built from chosen groups, with no dangling bond, by Wooten, Winer and Weaire's bond switching on our own rough springs, at a chosen 1.75 g/cm³, so its chemistry is assumed, and a deposited film has more defects. The learned potential PET-MAD-S 1.6 then relaxed each, with or without a brief anneal, and kept whichever of 50 or more local disturbances lowered it, and r²SCAN+rVV10 relaxed it to zero stress. This case tried 5 of them, with their atoms relaxed again in VASP.", "check_against_measurements": "This case has no verdict of its own. r²SCAN+rVV10's medians, with zero-point energy, were compared with measurements by marks that were set beforehand. Plain, melt-quenched amorphous SiO₂ passes, against silica glass. For He, Ne, H₂, O₂, Ar and N₂ the barriers to diffusion are off by 0.11 eV (14%) on average, and the permeabilities, at 200 to 1,000 °C, by a factor of 5. With Kr too, the permeabilities' activation energies are off by 0.16 eV (19%). Ar's barriers are too high, and O₂'s and N₂'s too low. SiO₂ of ordinary density that was built by bond switching is too open: its permeabilities are about 30 times too high, and their activation energies just miss their mark of 25%. A looser set of four barriers to diffusion, whose real films may differ from these cells, is off by 44%, and misses its mark of 35%. He's in amorphous ZrSiO₄ is within 1%, and water's is too low by under 10% in SiO₂ and by about a quarter in porous SiCOH, but H₂'s in hydrogenated carbon is six times too high. Against membranes that probably have pores or defects, with no mark, the activation energies of He and H₂ in SiC:H are six to eight times too high, and in the most methylated SiCOH, He's is about 20% too high and CO₂'s a third of the measured one. So a deposited film may pass a gas far more easily than these cells do.", "known_errors": "These are of the barrier to permeation in r²SCAN+rVV10, with percentages of the values' mean size. A case's cells scatter by 0.42 eV (37%) on average, as a standard deviation, so a median of five is itself rough. In cells of 22 films, nearly all of light elements, eight k-points or single points in a second code (our DFT code) each moved it by under 0.01 eV (under 1%) on average. Relaxing at the final settings moved it by 0.02 eV (1%), mostly through one cell that fell by a fifth. In the learned potential, eight copies of the cell with one molecule lowered it by 0.04 eV (3%) on average, and by up to 0.12 eV, in the 20 that converged. A harder search from another seed gave the same value, to 0.03 eV, in 24 of 28 cells, a lower one in two, a higher one in one, and no path in one. ", "film_alone": {"atoms_in_a_cell": {"Si": 32, "C": 16, "O": 48, "H": 32}, "density_g_per_cm3": 1.84, "median_gap_at_Γ_eV": {"r²SCAN+rVV10": 5.43, "rev-vdW-DF2": 4.61, "PBE0-D3(BJ)": 7.08, "r²SCAN": 5.59}}, "definitions": "A cell's path is the lowest that was found on which the gas can go on without end, in any one direction, through the periodic film. A window is a narrow place between two voids, and a top is a maximum of the energy along a path. The barrier to permeation is the highest top's energy minus the free gas's, and is negative where the whole path lies below that. The barrier to diffusion is that top's energy minus the cell's lowest site's, for a gas that has come to equilibrium among the sites. The gas has to stay whole, with no new covalent bond, though it may bind to a metal's ion, and H₂O, NH₃, HF and H₂ to any cation. Nothing here includes pinholes, cracks, grain boundaries, pores wider than a cell or transport after a reaction, any of which can carry far more in a real film. The potential searched the windows, dropping any hop in which the gas reacts, and it alone shows that a path joins up. DFT converged those of its tops that could be the highest, and their rivals, and then relaxed to both sides of the highest. A ring is a loop of the film's bonds at that top. The gas is followed in straight lines from the top to the minima on both sides, and may cross the smallest ring well before or after the top, which counts only if that ring is still whole. A larger ring is also named if one was found around the gas at the top. A top's lowest vibration is taken for the one along the path, and is left out. The gas's vibrations are harmonic, with the film held. One whose force constant is negative or under 0.05 eV/Å² is listed as soft, and is raised to that wherever it's used. The film's strain energy is that of its atoms as they stand, with the gas taken away, minus the relaxed film's. Two of the film's atoms count as bonded up to 0.33 Å beyond their covalent radii's sum, but not a metal to a metal, Si or Ge, nor two cations that only share an edge. A bond is listed as broken or made only if their distance also changes by more than 0.5 Å.", "cells_with_a_value": 5, "doubts": ["Some of these results are doubtful; see the notes after them."], "median_barrier_to_permeation_eV": {"r²SCAN+rVV10": 0.34, "rev-vdW-DF2": 0.57, "PBE0-D3(BJ)": 0.45, "r²SCAN": 0.68}, "methods_with_dispersion_agree_on_that": {"on_the_sign": true, "spread_eV": 0.23, "as_a_percent_of_r²SCAN+rVV10's": 68}, "median_barrier_to_diffusion_eV": {"r²SCAN+rVV10": 0.78, "rev-vdW-DF2": 0.93, "PBE0-D3(BJ)": 0.85, "r²SCAN": 0.84}, "r²SCAN+rVV10's_medians_with_the_gas's_zero-point_energy_eV": {"permeation": 0.37, "diffusion": 0.79}, "rough_permeability": {"about": "By transition-state theory at each cell's highest top alone: (kT/h) × (q_top/q_gas) × exp(−E/kT) × L²/(3V) ÷ RT. E is the barrier to permeation with no zero-point energy, L the path's repeat and V the cell's volume. q_top is the partition function of the gas's vibrations there, less the lowest, and q_gas the free ideal gas's in a unit volume, both from the bottoms of their wells. Every method takes r²SCAN+rVV10's vibrations. For a dilute gas, the flux through a film is this times the difference in pressure, divided by the thickness. It leaves out other paths and tops, tunnelling, the film's own motion and any change in the film on heating. It's therefore uncertain by a power of ten at best, and by many where the barrier is high, the film is cold or the cells differ. At 25 °C the median cell's lowest site would be half full at about 1e4 Pa, above which the gas isn't dilute and this may not hold.", "median_log10_of_mol_per_m_s_Pa": {"25 °C": {"r²SCAN+rVV10": -21.9, "rev-vdW-DF2": -25.7, "PBE0-D3(BJ)": -23.7, "r²SCAN": -27.6}, "200 °C": {"r²SCAN+rVV10": -19.4, "rev-vdW-DF2": -21.8, "PBE0-D3(BJ)": -20.6, "r²SCAN": -23.1}, "400 °C": {"r²SCAN+rVV10": -18.1, "rev-vdW-DF2": -19.8, "PBE0-D3(BJ)": -18.9, "r²SCAN": -20.7}}, "r²SCAN+rVV10's_in_each_cell": {"25 °C": [-25.6, -21.9, -17.3, -17.8, -30.6], "200 °C": [-22.0, -19.4, -16.6, -17.0, -25.1], "400 °C": [-20.1, -18.1, -16.1, -16.6, -22.2]}}, "by_cell": {"cell 1": {"search": "The potential tried 72 windows and relaxed 25 hops among 40 sites, in 22,483 force calls. The path repeats after 12.2 Å. DFT was run at 2 of its 6 tops, and at 3 of rival paths.", "highest_top": {"energy_above_the_free_gas_eV": {"r²SCAN+rVV10": 0.52, "rev-vdW-DF2": 0.69, "PBE0-D3(BJ)": 0.64, "r²SCAN": 0.85}, "r²SCAN+rVV10": {"it_is": "a converged saddle", "zero-point_energy_above_the_free_gas's_eV": 0.04, "gas's_wavenumbers_per_cm": [110, 150, 210, 290, 620, 630, 1350, 2410], "gas's_bonds_Å": [1.164, 1.172], "nearest_contacts_Å": "C···H 2.25, O···H 2.44, C···O 2.54, O···O 2.62, C···O 2.64, O···C 2.69", "gas's_Bader_charge": -0.04, "from_its_centre_to_the_untouched_film's_nearest_atom_Å": 2.06, "film's_largest_move_Å": "O 0.49", "film's_strain_energy_eV": 0.3, "film's_bonds_changed": "none", "gas's_atoms_from_its_centre_Å": "C 0.01 0.01 -0.01; O -0.20 -1.11 -0.31; O 0.20 1.10 0.32", "film's_atoms_within_4_Å_of_that_centre": "H -0.33 -0.44 2.17; O 1.76 0.65 -1.74; O 2.52 -0.34 0.70; O -0.65 1.79 -2.07; C -0.80 0.39 2.71; H -0.07 1.20 2.74; H -2.47 -1.40 1.16; Si 2.96 0.06 -0.82; O -2.66 0.07 -1.63; Si -2.38 0.92 1.89; O -2.25 2.16 0.79; Si 0.93 1.80 -2.58; C -3.18 -0.57 1.11; Si -2.11 1.28 -2.55; Si 3.09 -1.03 2.06; Si -3.82 -0.44 -0.60; O 2.01 -0.80 3.28; H 2.73 -2.02 -2.07"}}, "barrier_to_diffusion_eV": {"r²SCAN+rVV10": 0.99, "rev-vdW-DF2": 1.12, "PBE0-D3(BJ)": 1.09, "r²SCAN": 1.08}, "the_step_across_that_top_in_r²SCAN+rVV10": {"gas's_move_Å": 3.9, "film's_largest_move_Å": 0.4, "smallest_ring_found_that_the_gas_passes_through": "Si₈C₂O₆", "top_above_the_minima_on_its_two_sides,_at_the_relaxations'_settings_eV": [0.88, 0.21]}}, "cell 2": {"search": "The potential tried 71 windows and relaxed 25 hops among 24 sites, in 18,078 force calls. The path repeats after 16.3 Å. DFT was run at 2 of its 5 tops, and at 0 of rival paths.", "highest_top": {"energy_above_the_free_gas_eV": {"r²SCAN+rVV10": 0.34, "rev-vdW-DF2": 0.57, "PBE0-D3(BJ)": 0.45, "r²SCAN": 0.68}, "r²SCAN+rVV10": {"it_is": "a converged saddle", "zero-point_energy_above_the_free_gas's_eV": 0.03, "gas's_wavenumbers_per_cm": [100, 110, 200, 220, 620, 630, 1350, 2410], "gas's_bonds_Å": [1.164, 1.172], "nearest_contacts_Å": "O···H 2.32, O···H 2.35, C···O 2.54, O···O 2.67, O···H 2.67, O···O 2.77", "gas's_Bader_charge": -0.03, "from_its_centre_to_the_untouched_film's_nearest_atom_Å": 1.58, "film's_largest_move_Å": "H 1.40", "film's_strain_energy_eV": 0.47, "film's_bonds_changed": "none", "gas's_atoms_from_its_centre_Å": "C -0.01 0.00 0.00; O -0.46 0.83 0.68; O 0.47 -0.83 -0.68", "film's_atoms_within_4_Å_of_that_centre": "O -1.34 0.86 -1.99; H 1.50 2.12 0.59; O -2.74 -0.49 -0.20; H 2.36 -1.50 0.47; Si -2.58 -0.17 -1.79; O 1.04 0.71 2.89; C 2.82 -0.80 1.17; O -1.55 -2.74 0.54; O 1.07 1.78 -2.47; C 2.42 2.18 0.01; Si 1.77 -0.73 2.68; O 0.64 -1.91 2.68; H -1.20 -2.01 -2.40; Si -0.33 1.38 -3.14; Si -2.99 -1.93 0.53; Si 3.53 0.68 0.25; C -2.24 -1.75 -2.64; Si 2.13 2.77 -1.72"}}, "barrier_to_diffusion_eV": {"r²SCAN+rVV10": 0.78, "rev-vdW-DF2": 0.93, "PBE0-D3(BJ)": 0.85, "r²SCAN": 0.84}, "the_step_across_that_top_in_r²SCAN+rVV10": {"gas's_move_Å": 2.3, "film's_largest_move_Å": 0.5, "smallest_ring_found_that_the_gas_passes_through": "Si₈C₂O₆", "top_above_the_minima_on_its_two_sides,_at_the_relaxations'_settings_eV": [0.29, 0.15]}}, "cell 3": {"search": "The potential tried 71 windows and relaxed 16 hops among 38 sites, in 17,045 force calls. The path repeats after 12.0 Å. DFT was run at 1 of its 5 tops, and at 0 of rival paths.", "highest_top": {"energy_above_the_free_gas_eV": {"r²SCAN+rVV10": 0.06, "rev-vdW-DF2": 0.22, "PBE0-D3(BJ)": 0.16, "r²SCAN": 0.38}, "r²SCAN+rVV10": {"it_is": "a converged saddle", "zero-point_energy_above_the_free_gas's_eV": 0.03, "gas's_wavenumbers_per_cm": [80, 90, 190, 210, 630, 630, 1360, 2420], "gas's_bonds_Å": [1.166, 1.17], "nearest_contacts_Å": "O···H 2.10, O···H 2.39, C···O 2.73, C···O 2.73, O···O 2.76, O···O 2.87", "gas's_Bader_charge": -0.04, "from_its_centre_to_the_untouched_film's_nearest_atom_Å": 2.13, "film's_largest_move_Å": "H 0.62", "film's_strain_energy_eV": 0.16, "film's_bonds_changed": "none", "gas's_atoms_from_its_centre_Å": "C 0.00 0.01 0.00; O -0.05 -0.17 1.15; O 0.05 0.16 -1.15", "film's_atoms_within_4_Å_of_that_centre": "H 1.84 0.35 1.88; O -2.47 -1.17 -0.06; O -2.28 1.49 0.23; Si -2.98 0.28 -0.60; H -0.75 -2.33 1.89; O 2.79 0.45 -1.29; H 2.06 -2.39 -0.09; C 2.88 0.42 1.56; O -0.39 3.29 -0.02; O -1.01 -2.83 -1.48; Si -1.98 -2.73 -0.18; O -2.62 0.45 -2.16; Si 3.12 1.42 0.00; O 2.14 2.72 0.00; Si -1.96 3.09 0.22; C -1.15 -3.23 1.40; C 3.11 -2.11 -0.20; Si 3.27 -1.06 -1.70; H -3.10 -0.86 2.18; Si 1.03 3.69 -0.66"}}, "barrier_to_diffusion_eV": {"r²SCAN+rVV10": 0.47, "rev-vdW-DF2": 0.59, "PBE0-D3(BJ)": 0.55, "r²SCAN": 0.55}, "the_step_across_that_top_in_r²SCAN+rVV10": {"gas's_move_Å": 3.5, "film's_largest_move_Å": 0.6, "smallest_ring_found_that_the_gas_passes_through": "Si₈O₈", "top_above_the_minima_on_its_two_sides,_at_the_relaxations'_settings_eV": [0.48, 0.2]}}, "cell 4": {"search": "The potential tried 71 windows and relaxed 19 hops among 34 sites, in 16,123 force calls. The path repeats after 11.8 Å. DFT was run at 4 of its 8 tops, and at 0 of rival paths.", "highest_top": {"energy_above_the_free_gas_eV": {"r²SCAN+rVV10": 0.07, "rev-vdW-DF2": 0.25, "PBE0-D3(BJ)": 0.2, "r²SCAN": 0.39}, "r²SCAN+rVV10": {"it_is": "a converged saddle", "zero-point_energy_above_the_free_gas's_eV": 0.04, "gas's_wavenumbers_per_cm": [110, 140, 190, 230, 620, 630, 1350, 2420], "gas's_bonds_Å": [1.165, 1.171], "nearest_contacts_Å": "O···H 2.58, C···O 2.60, C···O 2.65, O···O 2.69, O···O 2.71, C···O 2.90", "gas's_Bader_charge": -0.03, "from_its_centre_to_the_untouched_film's_nearest_atom_Å": 2.45, "film's_largest_move_Å": "O 0.30", "film's_strain_energy_eV": 0.17, "film's_bonds_changed": "none", "gas's_atoms_from_its_centre_Å": "C 0.00 0.00 0.00; O 1.07 -0.33 -0.32; O -1.07 0.33 0.32", "film's_atoms_within_4_Å_of_that_centre": "O 0.47 2.56 0.03; O 0.09 -1.08 2.41; O -1.87 -2.10 -0.60; O 0.61 1.52 2.39; O -0.89 -0.92 -2.73; Si -2.25 -1.22 -1.89; Si 1.39 2.55 1.37; Si 0.97 0.11 3.07; O -1.35 2.23 -1.92; H 3.05 1.26 0.16; O -3.00 0.18 -1.55; Si -0.29 3.26 -1.21; O 0.42 -3.40 -0.84; Si -1.05 -3.42 -0.15; O -0.96 -3.34 1.46; C 3.10 1.87 1.08; Si -0.15 -2.65 2.68; O 2.55 -0.22 2.84; Si -2.91 1.76 -1.95"}}, "barrier_to_diffusion_eV": {"r²SCAN+rVV10": 0.48, "rev-vdW-DF2": 0.64, "PBE0-D3(BJ)": 0.59, "r²SCAN": 0.56}, "the_step_across_that_top_in_r²SCAN+rVV10": {"gas's_move_Å": 3.2, "film's_largest_move_Å": 0.3, "smallest_ring_found_that_the_gas_passes_through": "Si₇O₇", "top_above_the_minima_on_its_two_sides,_at_the_relaxations'_settings_eV": [0.35, 0.11]}}, "cell 5": {"search": "The potential tried 73 windows and relaxed 47 hops among 43 sites, in 37,800 force calls. The path repeats after 12.0 Å. DFT was run at 1 of its 7 tops, and at 2 of rival paths.", "highest_top": {"energy_above_the_free_gas_eV": {"r²SCAN+rVV10": 0.83, "rev-vdW-DF2": 1.05, "PBE0-D3(BJ)": 0.95, "r²SCAN": 1.17}, "r²SCAN+rVV10": {"it_is": "a converged saddle", "zero-point_energy_above_the_free_gas's_eV": 0.04, "gas's_wavenumbers_per_cm": [90, 110, 190, 300, 600, 630, 1370, 2440], "gas's_bonds_Å": [1.162, 1.168], "nearest_contacts_Å": "O···H 2.08, O···H 2.36, O···O 2.50, O···O 2.58, O···C 2.80, O···C 2.84", "gas's_Bader_charge": -0.03, "from_its_centre_to_the_untouched_film's_nearest_atom_Å": 2.24, "film's_largest_move_Å": "H 1.50", "film's_strain_energy_eV": 0.7, "film's_bonds_changed": "none", "gas's_atoms_from_its_centre_Å": "C -0.01 0.00 0.00; O 0.81 0.83 -0.07; O -0.81 -0.84 0.07", "film's_atoms_within_4_Å_of_that_centre": "O -0.90 0.10 2.38; O 0.16 -1.56 -2.21; O 1.61 -2.35 -0.21; O 1.03 -1.68 2.24; H -2.71 -1.01 -0.75; Si 2.23 -2.00 1.21; Si -1.28 -1.11 -2.80; Si 0.18 -0.74 3.25; Si 1.31 -2.57 -1.77; O 3.19 -0.70 1.05; H 1.80 2.72 -1.09; Si -2.37 0.78 2.38; O -3.30 0.30 1.11; O -0.91 0.36 -3.35; C -2.86 -0.97 -1.83; O -0.95 3.15 -1.62; O -2.05 2.35 2.19; O 1.75 2.43 2.41; C 1.65 3.53 -0.36"}}, "barrier_to_diffusion_eV": {"r²SCAN+rVV10": 1.31, "rev-vdW-DF2": 1.44, "PBE0-D3(BJ)": 1.36, "r²SCAN": 1.35}, "the_step_across_that_top_in_r²SCAN+rVV10": {"gas's_move_Å": 2.0, "film's_largest_move_Å": 1.5, "smallest_ring_found_that_the_gas_passes_through": "Si₉CO₈", "top_above_the_minima_on_its_two_sides,_at_the_relaxations'_settings_eV": [0.28, 0.75]}}}, "notes_on_the_results": {"doubts": ["The search in cell 5 stopped at its limit, so a lower path is more likely to have been missed there."]}, "run_times": ["r²SCAN+rVV10 relaxation and vibrations of the free gas, in VASP (3 atoms): 608 s on 16 vCPUs (Intel Xeon).", "single points in r²SCAN+rVV10, then rev-vdW-DF2, then r²SCAN, then PBE0-D3(BJ), in VASP, 16 runs (3 to 131 atoms): 222 to 1,912 s each on 16 vCPUs (AMD EPYC, Intel Xeon).", "r²SCAN+rVV10 relaxation of the film alone, in VASP, 8 runs (128 atoms): 177 to 527 s each on 16 vCPUs (AMD EPYC, Intel Xeon).", "the search for sites and paths with the learned potential PET-MAD-S 1.6, 5 runs (131 atoms): 3,291 to 10,592 s each on 16 vCPUs (AMD EPYC).", "r²SCAN+rVV10 relaxation of the gas at a site, in VASP, 20 runs (131 atoms): 236 to 1,666 s each on 16 vCPUs (AMD EPYC, Intel Xeon).", "r²SCAN+rVV10 search for the saddle at a top, in VASP, 15 runs (131 atoms): 463 to 1,635 s each on 16 vCPUs (AMD EPYC, Intel Xeon).", "r²SCAN+rVV10 relaxations from both sides of the highest top, in VASP, 5 runs (131 atoms): 904 to 1,817 s each on 16 vCPUs (AMD EPYC).", "single points in r²SCAN+rVV10, in VASP, 10 runs (128 atoms): 220 to 452 s each on 16 vCPUs (AMD EPYC, Intel Xeon).", "r²SCAN+rVV10 vibrations of the gas in the held film, in VASP, 10 runs (131 atoms): 937 to 1,744 s each on 16 vCPUs (AMD EPYC, Intel Xeon)."]}